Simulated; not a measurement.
{"material": "amorphous Sn₅₁Zn₄₉ oxide", "nominal_atomic_percent": {"O": 60.16, "Sn": 20.32, "Zn": 19.52}, "how_its_cells_were_made": "The learned potential PET-MAD-S 1.6 cooled 6 melts of about 98 atoms (starting temperature 3300 to 3700 K) at 73 to 82 K/ps, with its pressure corrected to DFT's, to 45% of their starting temperature, and then to 300 K in a few ps. VASP, in r²SCAN+rVV10 without spin, then relaxed each glass's atoms and volume at 0 K. Springs kept the hot anions from pairing. So fast a quench leaves more disorder than a real glass has, and the composition may really crystallise or unmix.", "cell": "Number 6 of 6. One cell's values scatter about the glass's.", "atoms_in_the_cell": {"O": 59, "Sn": 20, "Zn": 19}, "structure": {"method": "A learned potential's quench, last relaxed in r²SCAN+rVV10 by our DFT code.", "cubic_cell_side_angstrom": 10.629, "positions_angstrom": {"O": [[6.45, 5.46, 3.01], [1.7, 8.4, 0.59], [5.23, 5.66, 8.32], [9.2, 1.25, 3.99], [9.62, 3.84, 6.44], [7.42, 1.31, 8.55], [0.82, 8.63, 8.33], [9.86, 6.03, 8.51], [9.54, 1.24, 6.91], [1.78, 6.05, 2.34], [3.2, 3.67, 8.62], [10.32, 6.25, 0.48], [0.32, 3.04, 2.78], [3.82, 2.49, 1.74], [3.22, 3.94, 3.76], [4.37, 1.27, 6.75], [9.6, 6.59, 2.93], [3.54, 10.2, 9.39], [7.62, 6.26, 0.07], [5.08, 9.07, 4.25], [0.19, 0.27, 9.99], [6.72, 0.05, 5.86], [7.72, 6.05, 5.99], [4.33, 5.08, 0.77], [0.37, 4.92, 4.39], [1.75, 1.0, 7.58], [6.68, 0.52, 2.79], [2.41, 1.71, 10.18], [3.16, 7.5, 7.46], [1.35, 3.79, 0.68], [7.54, 3.83, 9.26], [3.83, 7.46, 2.67], [2.3, 7.45, 4.73], [5.14, 6.04, 5.24], [2.29, 6.03, 9.79], [5.86, 8.65, 7.54], [6.81, 3.34, 6.65], [10.41, 7.18, 6.18], [6.68, 10.38, 10.53], [0.24, 9.79, 6.03], [6.54, 2.9, 1.37], [2.04, 5.14, 6.48], [3.4, 0.79, 3.84], [8.46, 3.77, 3.88], [1.18, 1.79, 4.79], [9.26, 8.84, 1.27], [5.97, 2.92, 4.09], [6.27, 7.92, 1.75], [3.75, 10.04, 1.63], [10.05, 3.17, 9.28], [1.19, 0.99, 1.66], [5.04, 2.4, 9.62], [1.14, 9.42, 3.29], [8.74, 1.37, 0.83], [4.53, 7.68, 10.38], [8.88, 9.46, 8.51], [2.99, 9.65, 5.75], [9.29, 3.9, 1.14], [7.64, 8.04, 3.92]], "Sn": [[3.19, 5.6, 8.04], [9.08, 4.97, 10.04], [0.04, 10.6, 7.92], [5.65, 7.24, 3.6], [7.86, 2.16, 2.71], [2.2, 2.25, 3.02], [1.57, 8.29, 6.41], [3.23, 3.5, 0.04], [2.16, 10.4, 0.31], [3.47, 1.43, 8.5], [8.13, 7.31, 1.75], [10.62, 2.21, 0.4], [0.09, 4.99, 2.12], [8.62, 2.74, 7.79], [3.08, 6.81, 0.91], [6.83, 1.75, 10.4], [10.16, 2.98, 4.72], [2.29, 5.52, 4.44], [6.83, 4.6, 4.91], [3.11, 9.24, 3.63]], "Zn": [[9.46, 7.79, 7.82], [5.09, 3.97, 2.5], [5.36, 9.28, 0.7], [0.7, 7.23, 9.73], [0.07, 5.34, 6.82], [7.28, 10.17, 7.67], [2.59, 0.95, 5.8], [4.25, 8.58, 8.66], [6.1, 6.86, 6.83], [0.04, 0.01, 4.32], [9.06, 6.96, 4.82], [4.87, 0.94, 2.52], [5.77, 6.15, 10.29], [5.79, 3.78, 8.29], [7.13, 9.89, 4.15], [0.3, 8.21, 2.07], [8.74, 10.06, 10.54], [5.95, 1.8, 5.7], [4.94, 9.74, 6.15]]}}, "density": {"method": "The volume that VASP's r²SCAN+rVV10 gave after the learned potential's quench.", "known_error": "It was 4% from the measured density (root mean square) in 45 oxide glasses and dense films.", "g_per_cm3": 6.31}, "thermal_conductivity": {"method": "Calculated by the harmonic theory of Allen and Feldman, in r²SCAN+rVV10 without spin, by our plane-wave PAW DFT code. That relaxed the cell's atoms again at its volume, to 0.003 eV/Å, and found its force constants by perturbation theory, at 500 eV and Γ. They were interpolated to 4×4×4 wavevectors, with the long-ranged forces of the Born charges. A mode's diffusivity sums its couplings to the others by the heat flux, and we gave that sum's delta function a Gaussian's standard deviation of 1.1 meV, which is four spacings of the lower half of the modes. The modes have Bose–Einstein statistics, and the structure is frozen at every temperature. Anharmonicity, the long free paths of sound waves, any electrons' heat and a film's interfaces are left out.", "known_error": "It usually reads low, and it failed its check on films. For about 55 bulk oxide glasses at room temperature, it gave a median 0.8 of the measured value, and 0.65 to 1.1 for eight in ten. About a quarter of those were measured as diffusivities, which we multiplied by our own heat capacities. For 19 oxide and nitride films the median was 0.8 too, but that range was 0.5 to 1.6, and it predicted the changes between one laboratory's films no better than assuming none. In–Zn and In–Ga–Zn oxides read 0.45 to 0.75, and no oxide of Hf or Zr could be checked. Other temperatures are nearly unchecked, and the cold values can be much lower still, as Si₃N₄'s was at 100 K.", "at_300_k_w_per_m_k": 0.841, "along_x_y_and_z_at_300_k_w_per_m_k": [0.755, 0.914, 0.855], "by_temperature_w_per_m_k": {"100 K": 0.456, "150 K": 0.607, "200 K": 0.714, "250 K": 0.789, "300 K": 0.841, "400 K": 0.906, "500 K": 0.941, "600 K": 0.962}}, "dielectric_response": {"method": "Perturbation theory in r²SCAN+rVV10 by our DFT code, on a shifted 2×2×2 mesh, with the ions' part from the harmonic modes at Γ. One soft mode can dominate that part in a cell.", "known_error": "These weren't themselves checked against measurements. In 356 oxide cells both constants were a median 2% above those of a method in VASP, whose static constant erred by about 25% against measured oxides. That one was 1.6 to 1.8 times too high for five of nine films with much La or Zr, and only 0.4 to 0.6 of the four highest measured constants, those of Nb₂O₅, SrTa₂O₆, LaLuO₃ and a bismuth borate.", "electronic_dielectric_constant": 4.29, "static_dielectric_constant": 16.0, "mean_born_charges_e": {"O": -2.08, "Sn": 4.04, "Zn": 2.2}}, "run_times": ["r²SCAN+rVV10 relaxation, perturbation theory with a field and Allen–Feldman sums in our DFT code (98 atoms): 592 s on 16 vCPUs (AMD EPYC)."]}